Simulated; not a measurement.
{"formula": "Cs3KAu2Bi2", "space_group": "Pm", "property": "refractive index and optical absorption", "method": {"name": "r²SCAN+rVV10 by independent particles, moved to HSE06's gap, without excitons, local fields, phonons or spin–orbit coupling", "program": "dft", "known_error": "In our tests on 54 crystals with direct gaps over 1.2 eV, it missed the refractive index measured below the gap by 3% on average, while Abbe numbers were about a quarter too high, and absorption near the edge was often only half the measured."}, "notes": ["If p, d or f levels of Au and Bi form a band edge, spin–orbit coupling mixes them, which can brighten a weak or forbidden transition, though not one that parity forbids, and can shrink the spread between polarisations.", "The onsets share the error of HSE06's gap. In our tests on 150 semiconductors to which it gave 1 to 4 eV, HSE06 missed the measured gap by 0.3 eV on average, and was up to about 1 eV too narrow in ionic ones."], "caution": "The crystal's structure or ground state is in some doubt; see the notes after the results.", "structure": {"cell": {"a": 6.548, "b": 7.156, "c": 7.433, "beta": 110.98}, "sites": [["Cs", "1a", 0, 0, 0], ["Cs", "1a", 0.3573, 0, 0.6857], ["Cs", "1b", 0.3161, 0.5, 0.4167], ["K", "1b", 0.6604, 0.5, 0.1007], ["Au", "2c", 0.8428, 0.2532, 0.5398], ["Bi", "1a", 0.6045, 0, 0.272], ["Bi", "1b", 0.0546, 0.5, 0.8282]], "relaxed_in": "r²SCAN+rVV10", "starting_structure": "a calculated one from the Open Quantum Materials Database"}, "values": {"refractive_index_at_long_wavelengths": 2.85, "electronic_permittivity": 8.1, "refractive_index_at_589_nm": 3.86, "refractive_index_at_589_nm_by_polarisation": {"at 24° from a": 2.83, "along b": 4.15, "at 45° from c": 4.43}, "birefringence_at_long_wavelengths": 0.564, "birefringence_at_589_nm": 1.595, "abbe_number": null, "onset_of_direct_absorption_at_1_per_μm_eV": 1.63, "onset_above_band_gap_eV": 0.29, "onset_of_direct_absorption_at_10_per_μm_eV": 2.02, "direct_absorption_at_589_nm_per_μm": 16, "efficiency_of_an_ideal_solar_cell_0.5_μm_thick_by_direct_absorption_percent": 24.6}, "ground_state": {"method": "r²SCAN+rVV10", "program": "dft", "energy_above_hull_meV_per_atom": 9, "magnetic_order": "none"}, "notes_on_the_results": {"notes": ["Every transition is moved up by 0.23 eV, which makes the least direct gap 1.34 eV, as in HSE06. That is also its band gap.", "The transition across r²SCAN+rVV10's least direct gap, at Γ, is weak: its Kane energy 2|p|²/m is 0.14 eV, as a mean over polarisations. The first transition at that point whose mean Kane energy is 1 eV or more lies 0.79 eV higher.", "Some polarisation reaches 1 per μm at 1.57 eV, and at 1.75 eV all of them do, a spread of 0.17 eV. The first polarisation lies at 20° from a and the last along b, 90° apart.", "Up to 8 eV, the mean ε₂, smoothed by 0.1 eV, has a peak of 16 at 2.7 eV.", "Light of 589 nm lies above the direct gap, so the index there is the real part of a complex one, which we haven't tested and which can change fast with the wavelength. The mean index doesn't rise from 656 nm to 486, where it is 3.75 and 3.61, so it has no Abbe number.", "Sunlight (AM1.5G) offers 35.0 mA/cm² above the band gap of 1.34 eV, of which a film 500 nm thick on a mirror, with no reflection at its front, absorbs 25.8. With only the radiative loss of a perfect absorber with that gap, a film's efficiency would be 24.6%.", "Spin–orbit coupling, which is left out, narrows the band gap by 0.05 eV, but hardly changes the least direct one.", "The remaining notes are on the crystal's structure and ground state.", "The crystal's relaxation moved far from the starting structure.", "Spin–orbit coupling narrows the gap in r²SCAN+rVV10 little, if at all. In our tests on such compounds of Pb, Bi or Po, that gap was typically 20 to 30% narrower than HSE06's, which may itself be too wide."]}, "run_times": {"this_property": ["HSE06 single point with band energies (8 atoms, 48 k-points, bands at 4 k-points): 19 s on 16 vCPUs (AMD EPYC).", "r²SCAN+rVV10 single point with independent-particle optics (8 atoms, 48 k-points, 24-point k-mesh for the optics, 107 bands, k·p interpolation between the k-points): 75 s on 4 vCPUs (Intel Xeon).", "r²SCAN+rVV10 single point with independent-particle optics (8 atoms, 48 k-points, 1 k-point for the optics, 15 empty bands): 51 s on 4 vCPUs (Intel Xeon).", "Together these used 13 vCPU-minutes."]}}